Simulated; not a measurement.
{"formula": "RhSF", "space_group": "P3m1", "property": "point defect", "of": {"defect": "S on F's site"}, "method": {"name": "HSE06 supercell at one k-point, with the atoms held where r²SCAN+rVV10 left them after a search in PBEsol, and corrected for its size", "program": "VASP 6.6.1, with our DFT code for the band gap and the permittivities, and pydefect 0.10.1 for the correction"}, "notes": ["Charges from +1 to −1 were calculated, in a supercell of 54 atoms whose images lie 9.8 Å apart. There, at one mean-value k-point, away from Γ, VASP relaxed eight defect structures with PBEsol, and then, with r²SCAN+rVV10, the best at each charge that the defect held. A relaxation stops, often at its first step in the second functional, once it is predicted to gain under 4 meV more in the first or 8 meV in the second, and that gain is counted. One that runs out of steps may have up to 50 meV left. The size correction (after Kumagai and Oba) uses a static permittivity of 5.0 to 17.5 by axis.", "Only the nearest neighbours are listed, so longer bonds may be left out.", "The remaining notes are on the crystal's structure and ground state.", "In our tests on compounds of Rh, Ir, Pd, Pt or Au with oxygen or a halogen, the gap in r²SCAN+rVV10 was typically 30 to 50% narrower than HSE06's, which may itself be too wide."], "caution": "Some of these results are doubtful; see the notes after them.", "structure": {"cell": {"a": 3.276, "c": 4.817}, "sites": [["Rh", "1a", 0, 0, 0], ["S", "1b", "1/3", "2/3", 0.2467], ["F", "1c", "2/3", "1/3", 0.7524]], "relaxed_in": "r²SCAN+rVV10", "starting_structure": "a guess, made by putting other elements into another crystal's structure, and relaxing or resizing it with learned potentials"}, "values": {"host_band_gap_eV": 2.05, "stable_charges": [0, -1], "transition_levels": [{"charges": "0/-1", "above_valence_band_eV": null, "below_conduction_band_eV": null}]}, "ground_state": {"method": "r²SCAN+rVV10", "program": "our DFT code", "energy_above_hull_meV_per_atom": 0, "magnetic_order": "none"}, "notes_on_the_results": {"notes": ["VASP then ran HSE06 on two of the defect's structures and on the perfect cell, with the atoms held. Those are the states that were stable in r²SCAN or might become so, and the hybrid hasn't tested any other charge. The valence-band top is the perfect cell's highest level, moved by r²SCAN's step from its k-point to the true top, and the gap of 2.0 eV is HSE06's by our DFT code.", "A carrier that is widely spread in r²SCAN isn't shown to be localised in the hybrid. In so small a cell its exchange with itself and the size correction then make its level too deep, so that isn't settled. In our tests such acceptors came out 0.15 to 0.35 eV deeper than measured.", "As the Fermi level rises through the gap, the defect's charge goes from 0 to −1. (0/−1) isn't settled, and came out 0.63 eV above the valence-band top and 1.42 eV below the conduction-band bottom. No positive state was found to be stable in the gap.", "Counting from the valence-band top, the study from r²SCAN+rVV10's energies, in the same gap, has (0/−1) not settled.", "At a charge of −1, it has 3 Rh at 2.36 to 2.39 Å, where F had 3 Rh at 2.24 Å. At a charge of 0, with one unpaired electron and 47% of the atoms' spin on one S and two Rh, it has 3 Rh at 2.37 Å, where F had 3 Rh at 2.24 Å."], "on_the_method": {"known_error": "This sort of defect wasn't checked systematically, but donors' levels deeper than 0.1 eV were 0.3 eV from measured ones on average, and anion vacancies' 0.5 eV."}}, "run_times": {"this_property": ["Our DFT code, r²SCAN single point, 2 runs (3 atoms): 3 s (972 k-points) and 4 s (240 k-points) on 4 vCPUs.", "Our DFT code, r²SCAN single point with band energies, 3 runs (3 atoms, 240 k-points): from 3 s (bands at 17 k-points) to 6 s (bands at 193 k-points) on 4 vCPUs (AMD EPYC), summing to 13 s.", "Our DFT code, HSE06 single point with band energies (3 atoms, 384 k-points, bands at 3 k-points): 14 s on 16 vCPUs (Intel Xeon).", "Our DFT code, r²SCAN single point with band energies (3 atoms, 450 k-points, bands at 4 k-points): 7 s on 4 vCPUs (Intel Xeon).", "Our DFT code, r²SCAN DFPT Γ-point phonons, permittivity and Born charges with their ground state (3 atoms, 384 k-points, further k-points of its own for the field's response): 19 s on 4 vCPUs (Intel Xeon).", "pydefect, finite-size charge corrections, 14 runs: 2 to 3 s each on 4 vCPUs, summing to 30 s.", "Its runs, timed or not, include those on the perfect crystal, and the semilocal search for the defect's structures."]}}